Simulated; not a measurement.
{"formula": "Ca2CuZn2P3", "space_group": "P6_3/mmc", "property": "point defect", "of": {"defect": "Mg on Cu's site"}, "method": {"name": "HSE06 supercell at one k-point, with the atoms held where r²SCAN left them after a search in PBEsol, and corrected for its size", "program": "VASP 6.6.1, with our DFT code for the band gap and the permittivities, and pydefect 0.10.1 for the correction", "known_error": "Twenty donors' levels were 0.13 eV from measured ones on average, but the eight deeper than 0.1 eV were 0.3 off and the worst 1.2."}, "notes": ["Charges from +1 to −1 were calculated, in a supercell of 112 atoms whose images lie 10.6 Å apart. There, at one mean-value k-point, away from Γ, VASP relaxed ten defect structures with PBEsol, and then, with r²SCAN, the best at each charge that the defect held. A relaxation stops, often at its first step in the second functional, once it is predicted to gain under 4 meV more in the first or 8 meV in the second, and that gain is counted. One that runs out of steps may have up to 50 meV left. The size correction (after Kumagai and Oba) uses a static permittivity of 16 to 20 by axis.", "Only the nearest neighbours are listed, so longer bonds may be left out.", "A shallow level's depth isn't the hybrid's own, since the model takes its mass and permittivity from the study in r²SCAN."], "caution": "Some of these results are doubtful; see the notes after them.", "structure": {"cell": {"a": 4.015, "c": 21.465}, "sites": [["Ca", "4e", 0, 0, 0.1586], ["Cu", "2c", "1/3", "2/3", 0.25], ["Zn", "4f", "1/3", "2/3", 0.5424], ["P", "2d", "1/3", "2/3", 0.75], ["P", "4f", "1/3", "2/3", 0.0749]], "relaxed_in": "r²SCAN", "starting_structure": "a measured one from the Crystallography Open Database"}, "values": {"host_band_gap_eV": 0.88, "stable_charges": [1, 0], "transition_levels": [{"charges": "+1/0", "above_valence_band_eV": 0.86, "below_conduction_band_eV": 0.02, "kind": "shallow donor"}]}, "ground_state": {"method": "r²SCAN", "program": "our DFT code", "energy_above_hull_meV_per_atom": 0, "magnetic_order": "none"}, "notes_on_the_results": {"notes": ["VASP then ran HSE06 on two of the defect's structures and on the perfect cell, with the atoms held. Those are the states that were stable in r²SCAN or might become so, and the hybrid hasn't tested any other charge. The valence-band top is the perfect cell's highest level, moved by r²SCAN's step from its k-point to the true top, and the gap of 0.9 eV is HSE06's by our DFT code.", "As the Fermi level rises through the gap, the defect's charge goes from +1 to 0. (+1/0) is shallow: no deeper state of its electron was found, and a hydrogen-like model with a calculated band mass of 0.5 free-electron masses binds it by roughly 0.022 eV. No negative state was found to be stable in the gap.", "Counting from the valence-band top, the study from r²SCAN's energies, in the same gap, has (+1/0) shallow, about 0.022 eV from the conduction-band bottom by a hydrogen-like model.", "At a charge of +1, it has 3 P at 2.40 Å, where Cu had 3 P at 2.32 Å.", "In HSE06 some of the charge is in a band at a charge of 0, so that state is left out.", "At a charge of −1 the extra electrons spread widely from each of the search's usual starting structures that settled in PBEsol, whose conduction band lies too low. So four distorted starting structures were relaxed again at a k-point where that band lies 0.15 eV higher. None gave a settled structure with those electrons localised in the gap. A DX centre isn't ruled out.", "These further numbers aren't settled. A state at a charge of 0 isn't counted, since some of the charge is in a band. If it is counted, then by HSE06's own states, at +1 and 0, (+1/0) lies 0.01 eV inside the conduction band. The energy of so spread an electron depends on the cell. At its one k-point, the perfect crystal's lowest empty level lies 0.20 eV above the conduction-band bottom, and the electron gains up to 0.06 eV by exchange with itself.", "The remaining notes are on the crystal's structure and ground state.", "In r²SCAN, a gap as narrow as this crystal's is often half the real one, or less."]}, "run_times": {"this_property": ["Our DFT code, r²SCAN single point (16 atoms, 72 k-points): 12 s on 4 vCPUs (AMD EPYC).", "Our DFT code, HSE06 single point with band energies (16 atoms, 98 k-points, bands at 1 k-point): 2.2 min on 16 vCPUs (AMD EPYC).", "Our DFT code, r²SCAN single point with band energies (16 atoms, 98 k-points, bands at 4 k-points): 12 s on 4 vCPUs (AMD EPYC).", "Our DFT code, r²SCAN DFPT Γ-point phonons, permittivity and Born charges with their ground state (16 atoms, 162 k-points, further k-points of its own for the field's response): 1.8 min on 16 vCPUs (AMD EPYC).", "pydefect, finite-size charge corrections, 10 runs: 2 to 3 s each on 4 vCPUs, summing to 23 s.", "Its runs, timed or not, include those on the perfect crystal, and the semilocal search for the defect's structures."]}}